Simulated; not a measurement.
{"material": "amorphous C₆₉H₃₁ at 1.988 g/cm³", "nominal_atomic_percent": {"C": 69.0, "H": 31.0}, "how_its_cells_were_made": "Learned potentials (NEPs) cooled 6 melts of about 129 atoms (starting temperature 4000 K) at 35 K/ps, at the stated density. Of several coolings of each, the amorphous one of lowest energy was annealed by the learned potential PET-MAD. The amorphous ones were 6 from NEP89. VASP, in r²SCAN+rVV10 without spin, then relaxed each glass's atoms at 0 K. Springs hindered gas molecules from forming while it was hot. The density is an input. So fast a quench leaves far more dangling bonds than a real film has, and the composition may really crystallise or unmix.", "cell": "Number 1 of 6. One cell's values scatter about the glass's.", "atoms_in_the_cell": {"C": 89, "H": 40}, "structure": {"method": "A learned potential's quench, last relaxed in r²SCAN+rVV10 by our DFT code.", "cubic_cell_side_angstrom": 9.749, "positions_angstrom": {"C": [[3.17, 8.44, 3.95], [5.48, 4.37, 8.93], [7.87, 9.62, 9.62], [7.95, 5.84, 1.12], [6.49, 6.65, 7.7], [5.92, 6.96, 3.63], [8.9, 9.45, 6.0], [3.46, 2.07, 1.36], [7.62, 3.95, 4.0], [7.17, 4.13, 5.28], [7.79, 9.51, 8.15], [5.29, 2.62, 4.93], [6.07, 1.76, 7.87], [8.86, 0.5, 7.26], [9.74, 4.91, 4.75], [8.8, 3.29, 1.02], [5.71, 2.36, 3.5], [1.13, 5.39, 4.18], [1.56, 0.43, 7.16], [9.07, 3.87, 3.93], [5.3, 9.42, 8.75], [3.59, 6.08, 6.66], [4.25, 3.74, 5.07], [0.45, 0.83, 7.83], [0.81, 6.0, 7.79], [1.88, 3.2, 3.22], [4.24, 8.96, 3.06], [2.81, 4.84, 6.84], [9.42, 2.42, 4.34], [4.0, 9.44, 5.96], [1.61, 4.81, 7.41], [4.2, 5.7, 0.66], [1.71, 1.2, 2.97], [5.03, 8.12, 9.26], [9.54, 7.94, 3.01], [9.71, 9.31, 2.45], [5.24, 9.45, 5.38], [2.98, 6.57, 2.39], [0.49, 1.75, 9.06], [5.37, 9.52, 3.89], [8.05, 1.14, 0.29], [8.98, 4.77, 0.79], [4.87, 3.23, 9.49], [7.6, 2.79, 1.81], [2.85, 9.11, 5.26], [2.54, 2.18, 2.43], [2.56, 7.31, 3.56], [9.58, 6.36, 6.91], [1.13, 2.15, 4.02], [7.78, 5.09, 6.14], [2.2, 9.14, 1.46], [8.85, 2.3, 9.49], [8.21, 7.24, 0.55], [6.92, 5.38, 7.29], [3.95, 0.82, 0.88], [9.33, 7.35, 9.49], [6.38, 3.1, 5.79], [6.65, 8.88, 1.91], [0.38, 5.09, 0.18], [0.34, 8.92, 5.42], [0.25, 7.75, 4.45], [3.82, 6.9, 1.26], [3.44, 3.59, 6.34], [0.43, 6.28, 9.15], [6.03, 0.93, 3.29], [2.78, 5.19, 2.33], [4.22, 8.1, 0.7], [1.59, 9.36, 5.92], [5.75, 8.32, 3.02], [6.33, 0.24, 7.66], [5.11, 5.66, 9.37], [6.41, 2.93, 7.17], [7.61, 9.24, 5.51], [1.35, 0.03, 2.32], [9.06, 5.51, 5.87], [7.42, 1.5, 1.47], [1.88, 4.57, 3.23], [6.66, 0.54, 2.17], [5.25, 1.97, 8.96], [7.47, 8.48, 0.82], [6.79, 3.37, 2.93], [1.5, 6.81, 4.48], [4.77, 0.76, 9.47], [3.93, 3.31, 0.78], [5.57, 6.85, 8.76], [3.6, 4.6, 1.28], [6.36, 4.22, 7.85], [3.69, 9.26, 1.53], [6.4, 9.56, 6.16]], "H": [[8.72, 1.72, 3.87], [1.2, 2.55, 8.86], [4.62, 5.9, 6.91], [7.51, 8.81, 4.52], [6.77, 7.47, 7.06], [1.65, 1.97, 4.96], [5.66, 6.17, 2.92], [2.5, 0.81, 7.54], [0.91, 1.19, 0.15], [8.86, 7.07, 7.28], [8.4, 1.47, 7.03], [4.83, 2.52, 2.87], [9.25, 2.34, 5.42], [5.27, 6.86, 4.5], [3.61, 3.72, 4.2], [6.94, 6.79, 3.97], [6.96, 5.49, 0.81], [8.48, 7.7, 2.96], [2.69, 2.81, 6.23], [3.96, 9.62, 7.03], [1.13, 4.33, 9.74], [9.12, 0.26, 3.04], [6.18, 4.2, 2.54], [0.3, 7.2, 2.38], [4.11, 3.22, 7.13], [1.06, 3.87, 7.42], [3.61, 6.39, 5.62], [3.21, 6.91, 7.26], [9.71, 2.97, 1.55], [8.37, 2.82, 8.65], [7.84, 8.47, 7.87], [1.8, 8.39, 0.79], [1.87, 6.88, 5.49], [9.55, 8.29, 9.0], [9.43, 4.02, 2.93], [9.3, 9.33, 1.45], [9.18, 7.18, 4.87], [4.82, 1.73, 5.32], [4.76, 4.71, 5.04], [7.87, 5.87, 2.22]]}}, "density": {"method": "It's an input.", "g_per_cm3": 1.99}, "pressure": {"method": "The static pressure at that density, in r²SCAN+rVV10 by our DFT code.", "known_error": "It was within 1.5 GPa of VASP's in 19 films. It depends on the quench, and isn't a prediction of a deposited film's stress.", "gpa": 4.5}, "thermal_conductivity": {"method": "Calculated by the harmonic theory of Allen and Feldman, in r²SCAN+rVV10 without spin, by our plane-wave PAW DFT code. That relaxed the cell's atoms again at its volume, to 0.003 eV/Å, and found its force constants by perturbation theory, at 500 eV and the k-point (¼, ¼, ¼). They were interpolated to 4×4×4 wavevectors. The long-ranged forces of the Born charges are left out in this cell, where the filled and empty levels at that k-point, which may be a defect's, lie within 0.5 eV, and the levels there are smeared by 0.05 eV. A mode's diffusivity sums its couplings to the others by the heat flux, and we gave that sum's delta function a Gaussian's standard deviation of 2.6 meV, which is four spacings of the lower half of the modes. The modes have Bose–Einstein statistics, and the structure is frozen at every temperature. Anharmonicity, the long free paths of sound waves, any electrons' heat and a film's interfaces are left out.", "known_error": "It failed its check, and can read far too low. For 17 films of silicon nitride, silicon and carbon at room temperature, it gave a median 0.7 of the measured value, and 0.4 to 1.0 for eight in ten. It told them apart no better than one constant does. Hydrogenated silicon came out at a third of the measured value, and a bulk diamond-like carbon at under a tenth. Three carbon films read 0.8 to 1.5 at room temperature, and 0.4 to 0.9 at 100 K.", "cautions": ["Some of these results are doubtful; see the notes after them."], "at_300_k_w_per_m_k": 1.47, "along_x_y_and_z_at_300_k_w_per_m_k": [1.31, 1.63, 1.45], "by_temperature_w_per_m_k": {"100 K": 0.45, "150 K": 0.746, "200 K": 1.02, "250 K": 1.26, "300 K": 1.47, "400 K": 1.78, "500 K": 2.0, "600 K": 2.15}, "notes_on_the_results": {"cautions": ["In this cell, halving or doubling the Gaussian changes the value at 100 K by 14%."]}}, "run_times": ["r²SCAN+rVV10 relaxation, perturbation theory and Allen–Feldman sums in our DFT code (129 atoms): 537 s on 16 vCPUs (AMD EPYC)."]}